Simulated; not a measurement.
{"material": "ZrSi₂ on InGaP₂(110)", "family": "semiconductors under one contact", "design": {"semiconductor": "InGaP2", "face": "(110)", "contact": "ZrSi2"}, "name": "ZrSi₂ on InGaP₂(110)", "semiconductor": "InGaP2", "semiconductor_face": "(110)", "contact": "ZrSi2", "contact_structure": "C49", "contact_space_group": "Cmcm", "spin": "none, so any magnetic order is left out", "terminating_element": null, "segregated_element": null, "method": "Periodic cells of alternating semiconductor and contact, each with two interfaces and its own orientation of the contact, which takes the strain. The learned potential PET-MAD chose each cell's endings and arrangement. Our DFT code then relaxed all but the semiconductor's middle in r²SCAN (PAW, 480 eV). A barrier joins r²SCAN's Fermi level to the bulk's HSE06 band edges through the electrostatic potential in that middle, with spin–orbit coupling in the valence edge. It and the interface energy are means of the cell's two interfaces. The interface energy is against the bulk semiconductor and the strained contact, whose strain energy is the learned potential's, at the chemical potentials given, which are in the middle of any range that is left free, and against the pure element for any added atoms. That with no reservoir has each cell at the potentials that favour it least, of those that the two crystals allow with the difference between the two mixed elements held as given. A relaxation has settled once its forces are under 0.12 eV/Å and the next step promises under 0.03 eV, or once they are under 0.35 eV/Å and two steps have gained under 0.03 eV.", "check_against_measurements": {"summary": "The calculated electron barriers were compared with 84 published values, for cleanly laid metals and a few silicides on 16 semiconductors, and their difference between two semiconductors under one contact was 0.42 eV off (root mean square), or 0.38 eV without two partly finished cases. Diamond, SiC, GaN and ZnO were then set aside, as their barriers had been 0.6 to 1.2 eV off in separate checks of changing the contact, and on the other eleven it was 0.30 eV off, against 0.58 eV for predicting none, with barriers that were 0.16 eV too low on average, and nearly 0.4 eV on ZnS, ZnTe and CdTe. The difference between two contacts on one III–V crystal was worse than predicting none, and so was that between two nitrides or other such compounds on Si or Ge. On Ge, counting a later comparison, six of the seven contacts that were calculated under 0.35 eV measure 0.49 to 0.60. The ordered alloys, InAs, GaSb, AlSb, AlP, BP, BAs, BeTe, CdSe, the polar faces of CdS, compound contacts on any of these but Si and Ge, hole barriers, interface energies and the effect of changing the face are unchecked.", "properties": {"electron barrier": {"bar": "missed, with an error in a change of 0.42 eV, against a bar of 0.40 and 1.50 for predicting no change, once two partly finished cases are counted", "least_change_taken_as_resolved": "0.45 eV"}}, "failed": {"a barrier's change between two contacts on one III–V crystal": "an error in a change of 0.22 eV, against a bar of 0.40 and 0.17 for predicting no change", "a barrier's change between two nitrides or other such compounds on Si or Ge": "an error in a change of 0.36 eV, against a bar of 0.40 and 0.26 for predicting no change"}}, "notes": ["every interface is clean and at 0 K; the search lets the outer 3 to 4 Å of each crystal mix, which for a reactive metal can take up most or all of the contact, as that may be only 11 Å thick", "the search is short and can miss the lowest arrangement, and the barriers have no image lowering or band bending", "the k-mesh is shifted to leave out the zone's centre, so states at a band's very edge aren't sampled; a negative barrier means that the Fermi level lies in the band, and its size is rough", "VASP supplied the band edges' small steps from the k-mesh to the true extrema, and the spin–orbit shift", "the two mixed elements' chemical potentials differ as the energies of formation of InP and GaP do, or as nearly as the contact allows", "InGaP₂ is an ordered crystal, which stands for the alloy with equal parts"], "caution": "Some of these results are doubtful; see the notes after them.", "electron_barrier_eV": 0.7, "hole_barrier_eV": 1.03, "hse06_band_gap_eV": 1.73, "interface_energy_J_per_m2": 0.5, "interface_energy_with_no_reservoir_J_per_m2": 1.26, "values_are": "means over the cells", "cells_without_a_result": 0, "barrier_standard_error_eV": 0.1, "barrier_standard_error_is": "from the 0.14 eV by which such a contact's cells usually scatter", "chemical_potentials_against_the_elements_eV": {"In": -0.35, "Ga": -0.64, "P": -0.35, "Zr": -0.99, "Si": -0.5}, "cells": [{"contact_face": "(021)", "contact_strains_percent": [3.3, -3.4], "area_angstrom2": 91.5, "formula": "Ga23In22P50Si48Zr30", "electron_barrier_eV": 0.73, "hole_barrier_eV": 1.0, "interface_energy_J_per_m2": 0.41, "k_mesh": [4, 4, 1], "largest_force_eV_per_angstrom": 0.111, "relaxation_settled": true, "thickest_mixed_layer_angstrom": 0.0, "contact_atoms": 78, "contact_atoms_over_3.6_angstrom_from_the_semiconductors": 50, "structure_from_the_learned_potential": {"lattice_angstrom": [[8.004, 5.714, 0.0], [-8.004, 5.714, 0.0], [-5.686, -0.747, 38.215]], "species": ["Zr", "Zr", "Zr", "Si", "Si", "Si", "Si", "Si", "Si", "Si", "Si", "Si", "Si", "Si", "Si", "Zr", "Zr", "Zr", "Zr", "Zr", "Zr", "P", "P", "In", "P", "P", "P", "P", "Ga", "Ga", "Ga", "Ga", "In", "In", "In", "P", "In", "P", "P", "P", "Ga", "P", "Ga", "P", "Ga", "P", "Ga", "P", "P", "In", "P", "In", "P", "In", "P", "In", "Ga", "P", "Ga", "P", "Ga", "P", "Ga", "P", "P", "In", "P", "In", "P", "In", "P", "In", "Ga", "P", "Ga", "P", "Ga", "P", "Ga", "P", "P", "In", "P", "In", "P", "In", "P", "In", "Ga", "P", "Ga", "P", "Ga", "P", "Ga", "P", "P", "P", "P", "P", "In", "In", "In", "In", "Ga", "Ga", "Ga", "In", "P", "P", "P", "P", "P", "P", "P", "P", "Zr", "Zr", "Zr", "Zr", "Zr", "Zr", "Si", "Si", "Si", "Si", "Si", "Si", "Si", "Si", "Si", "Si", "Si", "Si", "Zr", "Zr", "Zr", "Zr", "Zr", "Zr", "Si", "Si", "Si", "Si", "Si", "Si", "Si", "Si", "Si", "Si", "Si", "Si", "Zr", "Zr", "Zr", "Zr", "Zr", "Zr", "Si", "Si", "Si", "Si", "Si", "Si", "Si", "Si", "Si", "Si", "Si", "Si", "Zr", "Zr", "Zr"], "cartesian_positions_angstrom": [[4.186, 5.95, -15.606], [-3.823, 7.804, -15.581], [-3.841, 4.022, -15.538], [-1.133, 7.846, -15.002], [6.854, 5.973, -14.958], [-1.17, 3.997, -14.857], [2.165, 4.05, -14.599], [2.116, 7.823, -14.46], [-5.88, 5.884, -14.438], [4.293, 4.035, -13.592], [-0.393, 9.8, -13.614], [4.239, 7.803, -13.436], [-0.41, 2.082, -13.406], [-3.817, 5.922, -13.331], [-0.376, 5.818, -13.329], [2.235, 2.217, -12.633], [2.325, 5.869, -12.546], [-2.076, 7.884, -12.435], [2.318, 9.607, -12.437], [5.85, 5.895, -12.362], [-2.228, 3.955, -12.246], [0.388, 4.174, -11.808], [-0.214, 9.683, -11.442], [4.016, 3.755, -10.906], [1.973, 7.378, -10.276], [-5.946, 6.9, -10.178], [-1.953, 1.721, -10.184], [-2.026, 6.712, -10.104], [-4.062, 5.282, -10.16], [0.123, 5.699, -9.93], [-0.042, 11.561, -9.899], [4.012, 6.207, -9.873], [-2.025, 8.457, -8.121], [2.054, 2.762, -8.098], [1.957, 8.618, -7.996], [4.014, 4.471, -8.063], [-1.966, 2.962, -7.932], [-0.088, 10.128, -7.987], [0.122, 4.396, -7.953], [-4.025, 4.386, -7.933], [-4.002, 5.714, -6.003], [2.001, 7.021, -6.003], [8.004, 5.714, -6.003], [-2.001, 7.021, -6.003], [0.0, 5.714, -6.003], [6.003, 7.021, -6.003], [4.002, 5.714, -6.003], [-6.003, 7.021, -6.003], [-4.002, 4.406, -4.002], [2.001, 8.57, -4.002], [0.0, 10.119, -4.002], [-2.001, 8.57, -4.002], [0.0, 4.406, -4.002], [-2.001, 2.857, -4.002], [4.002, 4.406, -4.002], [2.001, 2.857, -4.002], [-4.002, 5.714, -2.001], [2.001, 7.021, -2.001], [8.004, 5.714, -2.001], [-2.001, 7.021, -2.001], [0.0, 5.714, -2.001], [6.003, 7.021, -2.001], [4.002, 5.714, -2.001], [-6.003, 7.021, -2.001], [-4.002, 4.406, 0.0], [2.001, 8.57, 0.0], [0.0, 10.119, 0.0], [-2.001, 8.57, 0.0], [0.0, 4.406, 0.0], [-2.001, 2.857, 0.0], [4.002, 4.406, 0.0], [2.001, 2.857, 0.0], [-4.002, 5.714, 2.001], [2.001, 7.021, 2.001], [8.004, 5.714, 2.001], [-2.001, 7.021, 2.001], [0.0, 5.714, 2.001], [6.003, 7.021, 2.001], [4.002, 5.714, 2.001], [-6.003, 7.021, 2.001], [-4.002, 4.406, 4.002], [2.001, 8.57, 4.002], [0.0, 10.119, 4.002], [-2.001, 8.57, 4.002], [0.0, 4.406, 4.002], [-2.001, 2.857, 4.002], [4.002, 4.406, 4.002], [2.001, 2.857, 4.002], [-4.002, 5.714, 6.003], [2.001, 7.021, 6.003], [8.004, 5.714, 6.003], [-2.001, 7.021, 6.003], [0.0, 5.714, 6.003], [6.003, 7.021, 6.003], [4.002, 5.714, 6.003], [-6.003, 7.021, 6.003], [-4.0, 4.328, 7.895], [0.021, 4.31, 7.916], [3.979, 4.394, 7.989], [-0.008, 10.18, 8.016], [1.971, 8.611, 7.974], [-2.017, 8.617, 7.993], [-1.996, 2.789, 8.065], [2.024, 2.757, 8.137], [0.018, 5.933, 9.585], [3.978, 5.82, 9.854], [-0.009, 11.515, 9.965], [-4.069, 5.579, 10.088], [-2.012, 7.08, 9.976], [2.02, 7.12, 9.984], [6.013, 7.092, 10.29], [-6.116, 7.169, 10.484], [-0.006, 4.733, 11.599], [0.018, 9.195, 11.605], [-4.34, 3.627, 11.895], [3.561, 5.086, 12.096], [-1.842, 3.123, 12.543], [6.194, 5.246, 12.54], [-1.698, 7.157, 12.577], [1.682, 7.169, 12.676], [-6.274, 5.171, 12.75], [1.748, 3.246, 12.775], [-3.571, 8.999, 13.492], [-3.553, 5.121, 13.512], [4.329, 6.996, 13.581], [-0.204, 1.341, 13.662], [-0.369, 5.15, 13.811], [-0.347, 9.078, 13.856], [-6.111, 7.064, 14.694], [1.873, 9.019, 14.729], [1.837, 5.182, 14.731], [5.16, 5.168, 15.105], [-2.846, 3.279, 15.12], [-2.806, 7.11, 15.152], [-0.158, 3.227, 15.77], [-0.138, 7.089, 15.777], [-0.16, 10.941, 15.798], [3.282, 7.078, 16.083], [3.308, 3.272, 16.049], [-4.686, 5.188, 16.064], [5.976, 7.078, 16.771], [-2.002, 8.982, 16.762], [-1.999, 5.172, 16.738], [1.308, 1.372, 17.079], [1.278, 9.01, 17.082], [1.268, 5.16, 17.081], [-4.52, 7.088, 18.026], [3.468, 8.997, 18.027], [3.466, 5.173, 18.02], [-1.232, 7.09, 18.378], [-1.237, 3.266, 18.374], [6.761, 5.197, 18.389], [1.441, 7.092, 19.05], [1.44, 3.27, 19.057], [-6.567, 5.179, 19.061], [4.901, 7.08, 19.346], [-3.094, 8.995, 19.334], [-3.085, 5.181, 19.328], [-0.419, 1.362, 20.035], [-0.428, 8.991, 20.043], [-0.411, 5.19, 20.016], [-5.117, 7.07, 20.351], [2.882, 8.996, 20.365], [2.881, 5.189, 20.35], [-2.949, 7.087, 21.339], [-2.917, 3.279, 21.292], [5.048, 5.178, 21.351], [0.332, 7.12, 21.621], [0.36, 3.265, 21.64], [0.336, 10.866, 21.645], [3.048, 7.087, 22.318], [3.086, 3.277, 22.257], [-4.969, 5.175, 22.323]]}, "structure_relaxed_in_r2scan": {"lattice_angstrom": [[8.004, 5.714, 0.0], [-8.004, 5.714, 0.0], [-5.702, -0.736, 38.201]], "species": ["Zr", "Zr", "Zr", "Si", "Si", "Si", "Si", "Si", "Si", "Si", "Si", "Si", "Si", "Si", "Si", "Zr", "Zr", "Zr", "Zr", "Zr", "Zr", "P", "P", "In", "P", "P", "P", "P", "Ga", "Ga", "Ga", "Ga", "In", "In", "In", "P", "In", "P", "P", "P", "Ga", "P", "Ga", "P", "Ga", "P", "Ga", "P", "P", "In", "P", "In", "P", "In", "P", "In", "Ga", "P", "Ga", "P", "Ga", "P", "Ga", "P", "P", "In", "P", "In", "P", "In", "P", "In", "Ga", "P", "Ga", "P", "Ga", "P", "Ga", "P", "P", "In", "P", "In", "P", "In", "P", "In", "Ga", "P", "Ga", "P", "Ga", "P", "Ga", "P", "P", "P", "P", "P", "In", "In", "In", "In", "Ga", "Ga", "Ga", "In", "P", "P", "P", "P", "P", "P", "P", "P", "Zr", "Zr", "Zr", "Zr", "Zr", "Zr", "Si", "Si", "Si", "Si", "Si", "Si", "Si", "Si", "Si", "Si", "Si", "Si", "Zr", "Zr", "Zr", "Zr", "Zr", "Zr", "Si", "Si", "Si", "Si", "Si", "Si", "Si", "Si", "Si", "Si", "Si", "Si", "Zr", "Zr", "Zr", "Zr", "Zr", "Zr", "Si", "Si", "Si", "Si", "Si", "Si", "Si", "Si", "Si", "Si", "Si", "Si", "Zr", "Zr", "Zr"], "cartesian_positions_angstrom": [[4.197, 5.927, -15.594], [-3.811, 7.8, -15.57], [-3.836, 4.003, -15.517], [-1.098, 7.824, -14.968], [6.878, 5.958, -14.939], [-1.152, 3.998, -14.849], [2.174, 4.031, -14.621], [2.104, 7.796, -14.47], [-5.862, 5.902, -14.466], [4.276, 4.029, -13.571], [-0.38, 9.764, -13.588], [4.218, 7.801, -13.427], [-0.414, 2.055, -13.397], [-3.834, 5.919, -13.305], [-0.391, 5.849, -13.343], [2.21, 2.201, -12.616], [2.302, 5.86, -12.559], [-2.086, 7.899, -12.433], [2.281, 9.599, -12.467], [5.87, 5.878, -12.387], [-2.189, 3.931, -12.267], [0.4, 4.198, -11.775], [-0.227, 9.663, -11.39], [3.984, 3.767, -10.909], [1.982, 7.409, -10.296], [-5.939, 6.897, -10.153], [-1.954, 1.75, -10.21], [-2.037, 6.71, -10.097], [-4.069, 5.246, -10.159], [0.14, 5.746, -9.929], [-0.058, 11.59, -9.917], [4.016, 6.211, -9.899], [-2.034, 8.461, -8.132], [2.063, 2.77, -8.094], [1.952, 8.617, -7.996], [4.019, 4.48, -8.061], [-1.965, 2.948, -7.94], [-0.095, 10.137, -7.994], [0.117, 4.4, -7.961], [-4.024, 4.373, -7.921], [-4.002, 5.714, -6.003], [2.001, 7.021, -6.003], [8.004, 5.714, -6.003], [-2.001, 7.021, -6.003], [0.0, 5.714, -6.003], [6.003, 7.021, -6.003], [4.002, 5.714, -6.003], [-6.003, 7.021, -6.003], [-4.002, 4.406, -4.002], [2.001, 8.57, -4.002], [0.0, 10.119, -4.002], [-2.001, 8.57, -4.002], [0.0, 4.406, -4.002], [-2.001, 2.857, -4.002], [4.002, 4.406, -4.002], [2.001, 2.857, -4.002], [-4.002, 5.714, -2.001], [2.001, 7.021, -2.001], [8.004, 5.714, -2.001], [-2.001, 7.021, -2.001], [0.0, 5.714, -2.001], [6.003, 7.021, -2.001], [4.002, 5.714, -2.001], [-6.003, 7.021, -2.001], [-4.002, 4.406, 0.0], [2.001, 8.57, 0.0], [0.0, 10.119, 0.0], [-2.001, 8.57, 0.0], [0.0, 4.406, 0.0], [-2.001, 2.857, 0.0], [4.002, 4.406, 0.0], [2.001, 2.857, 0.0], [-4.002, 5.714, 2.001], [2.001, 7.021, 2.001], [8.004, 5.714, 2.001], [-2.001, 7.021, 2.001], [0.0, 5.714, 2.001], [6.003, 7.021, 2.001], [4.002, 5.714, 2.001], [-6.003, 7.021, 2.001], [-4.002, 4.406, 4.002], [2.001, 8.57, 4.002], [0.0, 10.119, 4.002], [-2.001, 8.57, 4.002], [0.0, 4.406, 4.002], [-2.001, 2.857, 4.002], [4.002, 4.406, 4.002], [2.001, 2.857, 4.002], [-4.002, 5.714, 6.003], [2.001, 7.021, 6.003], [8.004, 5.714, 6.003], [-2.001, 7.021, 6.003], [0.0, 5.714, 6.003], [6.003, 7.021, 6.003], [4.002, 5.714, 6.003], [-6.003, 7.021, 6.003], [-4.002, 4.31, 7.88], [0.022, 4.297, 7.891], [3.99, 4.405, 7.99], [-0.014, 10.21, 8.044], [1.949, 8.624, 7.973], [-2.008, 8.618, 8.01], [-1.989, 2.779, 8.08], [2.032, 2.762, 8.142], [0.015, 5.922, 9.56], [3.989, 5.859, 9.846], [0.004, 11.556, 10.044], [-4.106, 5.592, 10.066], [-2.02, 7.041, 9.956], [2.004, 7.128, 9.975], [6.011, 7.138, 10.32], [-6.106, 7.238, 10.479], [0.014, 4.832, 11.641], [0.018, 9.1, 11.597], [-4.364, 3.594, 11.871], [3.573, 5.099, 12.077], [-1.845, 3.192, 12.561], [6.204, 5.182, 12.564], [-1.693, 7.149, 12.576], [1.702, 7.148, 12.68], [-6.299, 5.11, 12.744], [1.753, 3.26, 12.782], [-3.587, 8.95, 13.444], [-3.572, 5.151, 13.488], [4.378, 6.991, 13.532], [-0.191, 1.342, 13.612], [-0.388, 5.178, 13.867], [-0.332, 9.028, 13.861], [-6.12, 7.059, 14.694], [1.884, 8.988, 14.734], [1.846, 5.197, 14.73], [5.161, 5.173, 15.094], [-2.852, 3.278, 15.097], [-2.842, 7.11, 15.123], [-0.151, 3.242, 15.751], [-0.149, 7.087, 15.812], [-0.152, 10.919, 15.768], [3.284, 7.08, 16.061], [3.3, 3.277, 16.048], [-4.698, 5.18, 16.071], [5.987, 7.07, 16.729], [-2.01, 8.986, 16.751], [-2.007, 5.158, 16.731], [1.318, 1.37, 17.068], [1.284, 8.999, 17.088], [1.272, 5.167, 17.086], [-4.517, 7.087, 18.016], [3.472, 8.991, 18.014], [3.468, 5.175, 18.01], [-1.247, 7.089, 18.38], [-1.245, 3.265, 18.352], [6.753, 5.181, 18.361], [1.436, 7.086, 19.049], [1.441, 3.269, 19.05], [-6.568, 5.181, 19.052], [4.91, 7.076, 19.322], [-3.097, 8.993, 19.336], [-3.096, 5.182, 19.323], [-0.412, 1.367, 20.034], [-0.42, 8.991, 20.054], [-0.413, 5.182, 20.024], [-5.116, 7.08, 20.346], [2.892, 8.993, 20.35], [2.886, 5.181, 20.348], [-2.946, 7.08, 21.325], [-2.905, 3.277, 21.267], [5.057, 5.185, 21.326], [0.329, 7.103, 21.62], [0.349, 3.259, 21.632], [0.326, 10.861, 21.651], [3.05, 7.096, 22.294], [3.089, 3.279, 22.267], [-4.968, 5.171, 22.298]]}}, {"contact_face": "(110)", "contact_strains_percent": [4.5, 3.9], "area_angstrom2": 91.5, "formula": "Ga28In25P55Si36Zr27", "electron_barrier_eV": 0.68, "hole_barrier_eV": 1.06, "interface_energy_J_per_m2": 0.59, "rough_electron_barriers_at_the_semiconductors_upper_and_lower_faces_from_the_field_in_its_middle_eV": [0.78, 0.57], "k_mesh": [4, 2, 1], "largest_force_eV_per_angstrom": 0.114, "relaxation_settled": true, "thickest_mixed_layer_angstrom": 1.4, "contact_atoms": 63, "contact_atoms_over_3.6_angstrom_from_the_semiconductors": 33, "structure_from_the_learned_potential": {"lattice_angstrom": [[8.004, 0.0, 0.0], [0.0, 11.427, 0.0], [2.003, -4.382, 39.129]], "species": ["Si", "Si", "Si", "Si", "Si", "Si", "Si", "Si", "Si", "Si", "Si", "Si", "Zr", "Zr", "Zr", "Zr", "Zr", "Zr", "P", "P", "P", "P", "Zr", "P", "Ga", "In", "P", "Ga", "P", "Ga", "Ga", "In", "In", "In", "P", "In", "P", "P", "P", "Ga", "P", "Ga", "P", "Ga", "P", "Ga", "P", "P", "In", "P", "In", "P", "In", "P", "In", "Ga", "P", "Ga", "P", "Ga", "P", "Ga", "P", "P", "In", "P", "In", "P", "In", "P", "In", "Ga", "P", "Ga", "P", "Ga", "P", "Ga", "P", "P", "In", "P", "In", "P", "In", "P", "In", "Ga", "P", "Ga", "P", "Ga", "P", "Ga", "P", "P", "P", "P", "P", "In", "In", "In", "In", "Ga", "Ga", "P", "Ga", "Ga", "P", "P", "P", "P", "P", "In", "In", "P", "P", "In", "In", "Ga", "Ga", "Zr", "Ga", "Zr", "P", "P", "P", "P", "Ga", "Zr", "Zr", "Zr", "Zr", "Zr", "Zr", "Si", "Si", "Si", "Si", "Si", "Si", "Si", "Si", "Si", "Si", "Si", "Si", "Zr", "Zr", "Zr", "Zr", "Zr", "Zr", "Si", "Si", "Si", "Si", "Si", "Si", "Si", "Si", "Si", "Si", "Si", "Si", "Zr", "Zr", "Zr", "Zr", "Zr", "Zr"], "cartesian_positions_angstrom": [[7.477, 7.444, -15.351], [7.487, 11.252, -15.358], [7.429, 3.61, -15.307], [4.555, 9.35, -14.605], [4.493, 1.719, -14.51], [4.574, 5.515, -14.481], [3.046, 3.638, -14.279], [3.08, 7.435, -14.29], [3.034, 11.252, -14.267], [7.907, 9.342, -13.723], [7.851, 1.698, -13.685], [7.797, 5.439, -13.624], [5.855, 11.229, -13.052], [5.861, 7.506, -12.988], [5.816, 3.51, -12.939], [2.295, 1.795, -12.465], [2.319, 5.526, -12.469], [2.585, 9.33, -12.424], [0.623, 7.528, -12.225], [0.532, 11.113, -12.085], [0.333, 3.817, -11.922], [4.953, 9.508, -11.229], [7.45, 9.143, -10.668], [5.877, 1.648, -10.42], [2.152, 7.178, -10.284], [4.335, 5.245, -10.377], [6.358, 6.79, -10.167], [0.265, 5.365, -10.027], [2.13, 1.43, -9.913], [7.96, 0.534, -9.861], [4.108, 11.465, -9.912], [5.846, 8.429, -8.073], [6.045, 2.812, -8.059], [1.936, 8.574, -8.098], [7.867, 10.172, -8.136], [2.151, 2.923, -7.915], [0.081, 4.324, -7.934], [3.968, 10.128, -7.94], [4.12, 4.429, -7.943], [8.004, 0.0, -6.003], [6.003, 7.021, -6.003], [8.004, 5.714, -6.003], [6.003, 1.308, -6.003], [4.002, 0.0, -6.003], [2.001, 7.021, -6.003], [4.002, 5.714, -6.003], [2.001, 1.308, -6.003], [8.004, 10.119, -4.002], [6.003, 8.57, -4.002], [8.004, 4.406, -4.002], [6.003, 2.857, -4.002], [4.002, 10.119, -4.002], [2.001, 8.57, -4.002], [4.002, 4.406, -4.002], [2.001, 2.857, -4.002], [8.004, 0.0, -2.001], [6.003, 7.021, -2.001], [8.004, 5.714, -2.001], [6.003, 1.308, -2.001], [4.002, 0.0, -2.001], [2.001, 7.021, -2.001], [4.002, 5.714, -2.001], [2.001, 1.308, -2.001], [8.004, 10.119, 0.0], [6.003, 8.57, 0.0], [8.004, 4.406, 0.0], [6.003, 2.857, 0.0], [4.002, 10.119, 0.0], [2.001, 8.57, 0.0], [4.002, 4.406, 0.0], [2.001, 2.857, 0.0], [8.004, 0.0, 2.001], [6.003, 7.021, 2.001], [8.004, 5.714, 2.001], [6.003, 1.308, 2.001], [4.002, 0.0, 2.001], [2.001, 7.021, 2.001], [4.002, 5.714, 2.001], [2.001, 1.308, 2.001], [8.004, 10.119, 4.002], [6.003, 8.57, 4.002], [8.004, 4.406, 4.002], [6.003, 2.857, 4.002], [4.002, 10.119, 4.002], [2.001, 8.57, 4.002], [4.002, 4.406, 4.002], [2.001, 2.857, 4.002], [8.004, 0.0, 6.003], [6.003, 7.021, 6.003], [8.004, 5.714, 6.003], [6.003, 1.308, 6.003], [4.002, 0.0, 6.003], [2.001, 7.021, 6.003], [4.002, 5.714, 6.003], [2.001, 1.308, 6.003], [4.012, 4.331, 7.91], [0.004, 10.143, 7.983], [7.98, 4.365, 8.005], [4.001, 10.148, 8.028], [1.999, 8.6, 7.989], [6.009, 8.606, 7.999], [1.983, 2.811, 8.041], [6.005, 2.776, 8.072], [4.068, 5.771, 9.745], [7.946, 5.728, 9.942], [2.01, 6.943, 9.901], [7.982, 11.368, 10.016], [3.998, 11.387, 10.08], [5.991, 7.101, 10.021], [1.979, 1.274, 10.112], [6.006, 1.274, 10.159], [4.122, 4.399, 11.609], [7.934, 9.824, 11.852], [2.038, 3.084, 11.903], [2.045, 8.344, 11.97], [3.955, 10.02, 12.084], [7.991, 4.731, 12.125], [5.96, 2.761, 12.286], [5.883, 8.252, 12.379], [4.5, 5.328, 13.683], [0.489, 10.718, 13.927], [0.093, 6.669, 14.096], [3.153, 10.913, 14.167], [0.129, 3.153, 14.265], [2.609, 7.043, 14.372], [2.652, 2.935, 14.528], [7.193, 0.901, 15.184], [7.257, 8.9, 15.273], [6.541, 4.951, 15.445], [5.044, 7.276, 15.546], [5.037, 2.63, 15.549], [5.274, 10.647, 15.874], [1.899, 4.986, 16.267], [1.863, 1.071, 16.311], [1.867, 8.798, 16.327], [7.759, 6.902, 16.91], [7.76, 3.052, 16.981], [7.824, 10.686, 17.021], [4.71, 4.948, 17.32], [4.615, 1.109, 17.662], [4.599, 8.794, 17.673], [3.187, 3.058, 17.813], [3.191, 6.848, 17.818], [3.12, 10.668, 17.924], [0.175, 4.959, 18.542], [0.192, 1.176, 18.629], [0.194, 8.737, 18.636], [5.988, 3.063, 19.083], [5.999, 6.842, 19.067], [6.036, 10.667, 19.145], [2.768, 4.953, 19.804], [2.759, 8.758, 19.87], [2.758, 1.156, 19.867], [0.62, 3.061, 20.33], [0.615, 6.863, 20.326], [0.623, 10.67, 20.365], [5.579, 4.957, 21.025], [5.574, 8.754, 21.057], [5.567, 1.156, 21.066], [4.079, 3.061, 21.373], [4.084, 6.85, 21.36], [4.08, 10.675, 21.399], [1.058, 4.944, 22.068], [1.019, 8.768, 22.085], [1.03, 1.144, 22.099], [6.9, 3.041, 22.577], [6.899, 6.866, 22.574], [6.88, 10.674, 22.598], [3.686, 4.967, 23.299], [3.642, 8.758, 23.326], [3.627, 1.158, 23.339]]}, "structure_relaxed_in_r2scan": {"lattice_angstrom": [[8.004, 0.0, 0.0], [0.0, 11.427, 0.0], [2.036, -4.379, 39.18]], "species": ["Si", "Si", "Si", "Si", "Si", "Si", "Si", "Si", "Si", "Si", "Si", "Si", "Zr", "Zr", "Zr", "Zr", "Zr", "Zr", "P", "P", "P", "P", "Zr", "P", "Ga", "In", "P", "Ga", "P", "Ga", "Ga", "In", "In", "In", "P", "In", "P", "P", "P", "Ga", "P", "Ga", "P", "Ga", "P", "Ga", "P", "P", "In", "P", "In", "P", "In", "P", "In", "Ga", "P", "Ga", "P", "Ga", "P", "Ga", "P", "P", "In", "P", "In", "P", "In", "P", "In", "Ga", "P", "Ga", "P", "Ga", "P", "Ga", "P", "P", "In", "P", "In", "P", "In", "P", "In", "Ga", "P", "Ga", "P", "Ga", "P", "Ga", "P", "P", "P", "P", "P", "In", "In", "In", "In", "Ga", "Ga", "P", "Ga", "Ga", "P", "P", "P", "P", "P", "In", "In", "P", "P", "In", "In", "Ga", "Ga", "Zr", "Ga", "Zr", "P", "P", "P", "P", "Ga", "Zr", "Zr", "Zr", "Zr", "Zr", "Zr", "Si", "Si", "Si", "Si", "Si", "Si", "Si", "Si", "Si", "Si", "Si", "Si", "Zr", "Zr", "Zr", "Zr", "Zr", "Zr", "Si", "Si", "Si", "Si", "Si", "Si", "Si", "Si", "Si", "Si", "Si", "Si", "Zr", "Zr", "Zr", "Zr", "Zr", "Zr"], "cartesian_positions_angstrom": [[7.448, 7.421, -15.344], [7.466, 11.24, -15.382], [7.418, 3.613, -15.317], [4.491, 9.341, -14.667], [4.429, 1.733, -14.525], [4.53, 5.524, -14.518], [3.017, 3.655, -14.315], [3.065, 7.434, -14.346], [3.003, 11.263, -14.277], [7.877, 9.32, -13.771], [7.802, 1.668, -13.72], [7.799, 5.456, -13.648], [5.833, 11.184, -13.149], [5.819, 7.504, -13.01], [5.804, 3.532, -13.011], [2.2, 1.866, -12.498], [2.327, 5.554, -12.508], [2.548, 9.276, -12.468], [0.606, 7.53, -12.232], [0.53, 11.131, -12.078], [0.307, 3.862, -11.892], [4.89, 9.576, -11.254], [7.39, 9.186, -10.793], [5.95, 1.611, -10.308], [2.139, 7.197, -10.303], [4.332, 5.197, -10.434], [6.322, 6.814, -10.167], [0.257, 5.43, -9.993], [2.248, 1.404, -9.916], [8.053, 0.515, -9.845], [4.199, 11.436, -9.785], [5.875, 8.407, -8.098], [6.029, 2.841, -8.041], [1.911, 8.575, -8.105], [7.883, 10.157, -8.126], [2.163, 2.92, -7.92], [0.084, 4.318, -7.925], [3.974, 10.064, -7.884], [4.105, 4.456, -7.957], [8.004, 0.0, -6.003], [6.003, 7.021, -6.003], [8.004, 5.714, -6.003], [6.003, 1.308, -6.003], [4.002, 0.0, -6.003], [2.001, 7.021, -6.003], [4.002, 5.714, -6.003], [2.001, 1.308, -6.003], [8.004, 10.119, -4.002], [6.003, 8.57, -4.002], [8.004, 4.406, -4.002], [6.003, 2.857, -4.002], [4.002, 10.119, -4.002], [2.001, 8.57, -4.002], [4.002, 4.406, -4.002], [2.001, 2.857, -4.002], [8.004, 0.0, -2.001], [6.003, 7.021, -2.001], [8.004, 5.714, -2.001], [6.003, 1.308, -2.001], [4.002, 0.0, -2.001], [2.001, 7.021, -2.001], [4.002, 5.714, -2.001], [2.001, 1.308, -2.001], [8.004, 10.119, 0.0], [6.003, 8.57, 0.0], [8.004, 4.406, 0.0], [6.003, 2.857, 0.0], [4.002, 10.119, 0.0], [2.001, 8.57, 0.0], [4.002, 4.406, 0.0], [2.001, 2.857, 0.0], [8.004, 0.0, 2.001], [6.003, 7.021, 2.001], [8.004, 5.714, 2.001], [6.003, 1.308, 2.001], [4.002, 0.0, 2.001], [2.001, 7.021, 2.001], [4.002, 5.714, 2.001], [2.001, 1.308, 2.001], [8.004, 10.119, 4.002], [6.003, 8.57, 4.002], [8.004, 4.406, 4.002], [6.003, 2.857, 4.002], [4.002, 10.119, 4.002], [2.001, 8.57, 4.002], [4.002, 4.406, 4.002], [2.001, 2.857, 4.002], [8.004, 0.0, 6.003], [6.003, 7.021, 6.003], [8.004, 5.714, 6.003], [6.003, 1.308, 6.003], [4.002, 0.0, 6.003], [2.001, 7.021, 6.003], [4.002, 5.714, 6.003], [2.001, 1.308, 6.003], [4.011, 4.32, 7.909], [0.001, 10.144, 7.981], [7.98, 4.355, 7.986], [3.996, 10.156, 8.026], [1.998, 8.603, 7.994], [6.003, 8.61, 8.004], [1.981, 2.8, 8.06], [6.007, 2.767, 8.087], [4.068, 5.777, 9.738], [7.932, 5.708, 9.932], [2.001, 6.928, 9.884], [7.977, 11.346, 10.036], [3.999, 11.395, 10.096], [5.992, 7.096, 10.005], [1.963, 1.275, 10.141], [6.011, 1.279, 10.176], [4.115, 4.447, 11.636], [7.947, 9.766, 11.847], [2.028, 3.139, 11.884], [2.114, 8.393, 11.905], [3.999, 10.043, 12.081], [7.953, 4.712, 12.11], [5.905, 2.766, 12.321], [5.858, 8.218, 12.391], [4.227, 5.327, 13.766], [0.535, 10.715, 13.889], [0.068, 6.658, 14.093], [3.154, 10.838, 14.197], [0.109, 3.128, 14.301], [2.589, 7.141, 14.285], [2.663, 2.907, 14.477], [7.231, 0.863, 15.152], [7.288, 8.939, 15.282], [6.461, 4.945, 15.327], [5.082, 7.302, 15.54], [5.058, 2.604, 15.54], [5.28, 10.655, 15.888], [1.854, 4.986, 16.277], [1.908, 1.136, 16.37], [1.912, 8.78, 16.338], [7.733, 6.922, 16.864], [7.765, 3.056, 16.973], [7.849, 10.699, 17.007], [4.733, 4.951, 17.293], [4.602, 1.117, 17.67], [4.587, 8.797, 17.679], [3.194, 3.092, 17.84], [3.208, 6.823, 17.822], [3.153, 10.676, 17.924], [0.163, 4.97, 18.529], [0.192, 1.186, 18.622], [0.207, 8.735, 18.615], [6.004, 3.067, 19.08], [6.005, 6.859, 19.064], [6.065, 10.674, 19.145], [2.777, 4.961, 19.835], [2.764, 8.763, 19.876], [2.77, 1.156, 19.878], [0.627, 3.062, 20.346], [0.621, 6.872, 20.339], [0.629, 10.667, 20.389], [5.578, 4.955, 21.034], [5.563, 8.754, 21.068], [5.578, 1.162, 21.076], [4.104, 3.068, 21.381], [4.108, 6.859, 21.382], [4.116, 10.682, 21.404], [1.052, 4.955, 22.053], [1.03, 8.775, 22.075], [1.031, 1.134, 22.094], [6.917, 3.043, 22.589], [6.912, 6.881, 22.602], [6.908, 10.667, 22.63], [3.694, 4.968, 23.316], [3.635, 8.764, 23.355], [3.641, 1.172, 23.365]]}}], "notes_on_the_results": {"notes": ["in cell 1 the two interfaces together are rich in the semiconductor's anions, as the search could choose among a face's endings and add atoms; a real contact with fewer to draw on could have another barrier", "the search could add or remove atoms at the chemical potentials given, as if from a reservoir, and the interface energy includes what that gained; had the two crystals been their only source, with pure elements left over or the alloy's proportions shifted, the same cells would give 1.26 J/m², or less if those elements reacted in turn"]}, "run_times": ["structure search with the learned potential PET-MAD, 2 runs (171 to 173 atoms): 850 to 883 s each on 16 vCPUs (AMD EPYC).", "r²SCAN relaxation in our DFT code, 2 runs (171 to 173 atoms): 140 to 387 s each on 16 vCPUs (AMD EPYC, Intel Xeon).", "r²SCAN single point in our DFT code (173 atoms): 1,109 s on 16 vCPUs (AMD EPYC).", "r²SCAN single point in our DFT code (171 atoms): 218 s on 16 vCPUs (Intel Xeon)."]}